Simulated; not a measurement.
{"material": "amorphous Al₆₂.₅Cu₂₅Fe₁₂.₅", "nominal_atomic_percent": {"Al": 62.5, "Cu": 25.0, "Fe": 12.5}, "how_its_cells_were_made": "The learned potential PET-OMat-S 1.0 cooled 6 melts of about 101 atoms (starting temperature 1500 to 1700 K) at 17 to 51 K/ps, with its pressure corrected to DFT's, to 45% of their starting temperature, and then to 300 K in a few ps. VASP, in r²SCAN at one k-point, with collinear spin from a ferromagnetic start, then relaxed each glass's atoms and volume at 0 K. So fast a quench leaves more disorder than a real glass has, and the composition may really crystallise or unmix.", "cell": "Number 6 of 6. One cell's values scatter about the glass's.", "atoms_in_the_cell": {"Al": 64, "Cu": 26, "Fe": 13}, "structure": {"method": "A learned potential's quench, relaxed in r²SCAN by VASP.", "cubic_cell_side_angstrom": 11.277, "positions_angstrom": {"Al": [[7.46, 0.84, 7.39], [7.77, 0.37, 1.88], [9.68, 4.69, 0.91], [9.73, 10.73, 6.13], [1.66, 8.23, 1.16], [10.41, 1.87, 4.83], [1.34, 1.44, 0.86], [0.84, 10.48, 2.18], [0.74, 5.65, 11.11], [3.16, 5.44, 9.22], [6.07, 3.17, 8.23], [10.21, 7.31, 0.46], [5.84, 2.76, 4.19], [2.51, 0.73, 8.76], [8.17, 2.4, 0.24], [8.86, 0.05, 9.93], [0.35, 8.65, 6.59], [4.6, 8.47, 0.34], [1.33, 3.98, 4.13], [5.96, 6.72, 2.31], [3.09, 8.18, 5.84], [6.49, 9.37, 2.28], [1.72, 1.97, 6.1], [1.91, 3.42, 10.58], [7.75, 9.57, 8.19], [4.5, 10.29, 9.69], [10.94, 4.19, 6.11], [4.01, 7.89, 8.41], [7.59, 7.16, 0.09], [3.77, 1.35, 10.95], [6.26, 7.65, 6.67], [9.09, 9.57, 1.2], [9.73, 4.43, 3.6], [3.82, 5.83, 6.64], [0.48, 5.01, 8.59], [11.16, 7.57, 9.2], [5.44, 0.48, 5.74], [6.81, 4.49, 1.4], [8.95, 4.27, 7.91], [8.79, 6.86, 2.68], [1.29, 8.36, 3.9], [5.29, 9.36, 4.75], [6.1, 4.71, 6.02], [2.98, 10.8, 6.52], [3.78, 8.08, 2.98], [3.27, 3.43, 2.24], [3.24, 5.94, 0.84], [3.51, 10.71, 2.05], [10.32, 3.15, 10.06], [0.32, 6.15, 2.61], [10.31, 2.3, 2.06], [1.65, 9.51, 8.82], [4.73, 3.83, 10.91], [7.5, 4.6, 10.07], [8.18, 6.81, 8.42], [7.91, 0.81, 4.51], [9.11, 9.23, 4.0], [10.0, 1.68, 7.69], [0.83, 10.93, 4.84], [8.49, 5.93, 5.65], [0.23, 0.41, 9.79], [3.51, 1.33, 4.13], [6.38, 0.97, 10.06], [5.6, 2.03, 1.59]], "Cu": [[8.96, 8.27, 6.4], [5.45, 6.11, 11.0], [1.42, 6.2, 5.43], [3.85, 4.21, 4.67], [0.0, 9.46, 11.01], [9.01, 8.59, 10.03], [6.15, 8.07, 9.43], [2.11, 4.21, 6.9], [4.84, 0.93, 8.07], [7.07, 9.76, 10.96], [5.37, 11.04, 0.69], [4.3, 2.66, 6.41], [3.59, 2.96, 8.87], [2.75, 5.85, 3.24], [10.28, 0.39, 0.62], [5.73, 5.75, 8.4], [8.41, 3.31, 5.49], [7.17, 7.73, 4.33], [4.99, 6.55, 4.61], [1.18, 1.65, 3.33], [10.32, 9.86, 8.46], [0.91, 2.57, 8.41], [10.48, 7.17, 4.69], [2.34, 7.59, 10.28], [10.43, 6.41, 7.12], [5.32, 9.83, 7.44]], "Fe": [[0.62, 0.09, 7.28], [5.65, 0.27, 3.34], [8.14, 2.32, 9.14], [2.38, 10.59, 11.1], [0.9, 3.91, 1.62], [9.74, 5.75, 9.94], [7.87, 2.72, 2.76], [10.79, 8.44, 2.38], [7.25, 5.0, 3.75], [7.34, 10.1, 5.81], [10.04, 0.07, 3.22], [1.87, 7.05, 7.75], [3.05, 10.06, 4.24]]}}, "density": {"method": "The volume that VASP's r²SCAN gave after the learned potential's quench.", "known_error": "Against 31 measured amorphous metals it was 3% high on average, and its root-mean-square error in a change was 9%.", "g_per_cm3": 4.75}}